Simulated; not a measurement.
{"material": "amorphous Ga₁₉Ge₁₄Te₆₇", "nominal_atomic_percent": {"Ga": 19.0, "Ge": 14.0, "Te": 67.0}, "how_its_cells_were_made": "A learned potential (a NEP) cooled 6 melts of about 100 atoms (starting temperature 1200 K) at 0.7 K/ps, under 0.3 GPa, and another, PET-MAD, annealed them. VASP, in r²SCAN+rVV10 without spin, then relaxed each glass's atoms and volume at 0 K. The melts were cooled under a load, which was chosen to bring six trial glasses near their measured densities. So fast a quench leaves more disorder than a real glass has, and the composition may really crystallise or unmix.", "cell": "Number 3 of 6. One cell's values scatter about the glass's.", "atoms_in_the_cell": {"Ga": 18, "Ge": 14, "Te": 65}, "structure": {"method": "A learned potential's quench, last relaxed in r²SCAN+rVV10 by our DFT code.", "cubic_cell_side_angstrom": 14.725, "positions_angstrom": {"Ga": [[4.59, 9.34, 12.52], [11.8, 6.44, 12.28], [8.29, 8.64, 6.59], [13.85, 0.94, 5.89], [11.33, 7.55, 8.56], [14.68, 4.18, 13.33], [14.31, 13.37, 9.05], [2.94, 6.25, 11.77], [9.59, 9.35, 1.28], [0.55, 10.15, 2.87], [8.05, 10.93, 12.97], [8.39, 12.08, 4.44], [13.74, 10.19, 6.72], [1.97, 0.51, 11.85], [2.64, 11.95, 14.47], [1.22, 12.21, 5.44], [10.37, 0.21, 8.6], [12.78, 7.06, 1.2]], "Ge": [[4.08, 9.02, 5.86], [10.03, 13.2, 1.33], [8.77, 5.69, 1.14], [2.87, 0.55, 7.59], [8.46, 2.05, 0.04], [5.59, 7.81, 9.31], [10.13, 14.3, 12.37], [5.47, 5.73, 4.77], [2.58, 5.22, 3.32], [8.37, 4.63, 7.79], [5.18, 3.62, 1.26], [1.23, 8.37, 14.46], [6.7, 14.01, 7.37], [1.3, 1.08, 1.08]], "Te": [[1.65, 0.05, 5.24], [2.92, 10.78, 3.97], [10.29, 11.77, 11.77], [12.94, 1.36, 3.43], [2.21, 4.66, 9.93], [10.0, 10.32, 5.54], [14.07, 3.26, 7.06], [13.91, 6.87, 8.74], [13.36, 4.69, 11.16], [11.29, 0.22, 14.62], [0.26, 11.2, 0.47], [13.57, 11.49, 4.42], [12.85, 4.38, 0.71], [6.87, 4.22, 14.03], [11.45, 11.11, 0.97], [3.43, 14.28, 0.57], [4.5, 13.68, 8.82], [14.25, 7.8, 6.06], [10.01, 1.88, 6.64], [0.34, 3.43, 3.06], [5.58, 6.93, 11.84], [9.95, 6.52, 6.57], [7.43, 10.59, 2.38], [13.7, 9.52, 10.24], [2.16, 8.81, 11.44], [3.94, 2.87, 7.04], [14.72, 1.46, 13.38], [3.97, 9.68, 0.3], [9.95, 7.38, 10.73], [2.1, 5.48, 14.16], [7.61, 0.27, 12.59], [11.57, 1.0, 10.76], [5.79, 11.48, 11.67], [13.84, 12.36, 11.5], [1.07, 11.44, 7.95], [13.12, 4.55, 4.8], [9.85, 14.12, 3.72], [8.32, 8.53, 13.88], [3.3, 8.99, 8.78], [11.61, 10.25, 8.29], [6.48, 8.34, 4.67], [4.65, 3.25, 10.27], [9.64, 3.53, 2.52], [2.02, 12.54, 11.8], [0.91, 0.96, 9.38], [6.66, 0.87, 1.76], [7.57, 12.61, 0.36], [0.46, 7.58, 2.33], [12.49, 13.77, 7.19], [14.34, 13.99, 2.13], [10.5, 4.75, 13.88], [8.87, 4.47, 10.4], [7.55, 1.8, 9.99], [8.61, 13.01, 8.87], [4.67, 6.28, 2.07], [2.99, 6.51, 5.66], [6.01, 12.66, 5.31], [4.18, 1.64, 12.54], [7.21, 1.97, 6.97], [12.96, 8.31, 13.67], [7.01, 3.13, 3.39], [7.39, 9.61, 8.82], [10.67, 7.41, 2.7], [3.91, 2.86, 4.16], [5.92, 5.74, 7.81]]}}, "density": {"method": "The volume that VASP's r²SCAN+rVV10 gave after the learned potential's quench.", "known_error": "It was about 4% under the measured density in 32 chalcogenide glasses and films.", "g_per_cm3": 5.5}, "thermal_conductivity": {"method": "Calculated by the harmonic theory of Allen and Feldman, in r²SCAN+rVV10 without spin, by our plane-wave PAW DFT code. That relaxed the cell's atoms again at its volume, to 0.003 eV/Å, and found its force constants by perturbation theory, at 420 eV and Γ. They were interpolated to 4×4×4 wavevectors, with the long-ranged forces of the Born charges. A mode's diffusivity sums its couplings to the others by the heat flux, and we gave that sum's delta function a Gaussian's standard deviation of 0.32 meV, which is four spacings of the lower half of the modes. The modes have Bose–Einstein statistics, and the structure is frozen at every temperature. Anharmonicity, the long free paths of sound waves, any electrons' heat and a film's interfaces are left out.", "known_error": "It usually reads low, and it failed its check on changes. For about 35 chalcogenide glasses and films at room temperature, it gave a median of about 0.75 of the measured value, and 0.6 to 1.15 for eight in ten. Most bulk selenides read about 0.7, as did Ge₂Sb₂Te₅, the best-measured film, while one laboratory's films and two Te-rich glasses mostly read high. It followed the changes among bulk Ge–Ga–Se glasses, but among like tellurides it did worse than assuming none. Other temperatures are unchecked, and many such glasses soften or crystallise below 600 K.", "at_300_k_w_per_m_k": 0.152, "along_x_y_and_z_at_300_k_w_per_m_k": [0.138, 0.164, 0.153], "by_temperature_w_per_m_k": {"100 K": 0.141, "150 K": 0.147, "200 K": 0.15, "250 K": 0.151, "300 K": 0.152, "400 K": 0.152, "500 K": 0.153, "600 K": 0.153}}, "dielectric_response": {"method": "Perturbation theory in r²SCAN+rVV10 by our DFT code, on one shifted k-point, with the ions' part from the harmonic modes at Γ. One soft mode can dominate that part in a cell.", "known_error": "These weren't checked against measurements, and defect levels in a quenched cell's gap can inflate them. In 99 chalcogenide cells the electronic constant was a median 6% above that of a method in VASP, and the static one 9%. In this cell, the program warned that the k-points may be too few for this response.", "electronic_dielectric_constant": 15.5, "static_dielectric_constant": 36.5, "mean_born_charges_e": {"Ga": 2.53, "Ge": 2.11, "Te": -1.16}}, "run_times": ["r²SCAN+rVV10 relaxation, perturbation theory with a field and Allen–Feldman sums in our DFT code (97 atoms): 2,572 s on 16 vCPUs (AMD EPYC)."]}